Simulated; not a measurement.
{"material": "amorphous Hf₀.₆Sc₀.₄O₁.₈ on InP", "family": "amorphous insulators on silicon, germanium and other cubic channels", "design": {"channel": "InP", "host": "Hf", "guest": "Sc", "share": 0.4, "nitrogen": 0}, "what": "one periodic stack of amorphous Hf₀.₆Sc₀.₄O₁.₈ and InP(001), with two interfaces", "formula": "Hf30In48Sc20O102P40", "method": "A stack is periodic, with two abrupt interfaces on InP(001), and has no native oxide, interlayer, hydrogen or fixed charge. Both of the channel's faces end in In. The insulator has just enough extra anions to take the electrons of the faces' cut bonds. The insulator was melted and quenched between the faces by the learned potential PET-MAD, with every mass set to 25 u, under restraints that keep the channel whole, its back bonds free of anions, the anions apart and the film unpolarised. Then r²SCAN relaxed it for up to about eight steps at one k-point, with the channel's inner planes held, and lined up the two sides by the potentials at their atoms. The insulator's edges are medians over 6 cells of the glass alone, which PET-MAD quenched and r²SCAN relaxed. They are from PBE0 with 1/ε∞ of exact exchange, in one snapshot of PET-MAD's zero-point and 300 K vibrations. The channel's edges are HSE06's at r²SCAN's lattice, with the valence edge raised as spin–orbit coupling raises r²SCAN's. The code is our DFT code, but for the channel's lattice and spin–orbit shift and the glass's ε∞, which are VASP's.", "check_against_measurements": {"summary": "This method failed its check, against internal photoemission from one group on 12 channels and photoemission from seven groups on silicon. Between channels, a change in the insulator's conduction edge over the channel's valence edge was 0.68 eV off (root mean square), where 0.5 was allowed and predicting no change gives 0.70. A change of insulator was 0.69 eV off for electrons, against 0.64, and 0.87 for holes, against 0.92. Without silica, both were about twice as far off as predicting no change. Against internal photoemission, the conduction edges of insulators other than silica lay 0.5 eV too low on silicon, on average, and 0.5 eV too high on germanium. Barriers for holes were 0.7 eV too high on average, and Al₂O₃'s and HfO₂'s on silicon 0.9 to 2.3 eV too high. Nine of the alloy channels weren't compared, SiGe among them. The channel's gap, which the barrier for electrons subtracts, is unchecked, as are the density, the permittivity and the bonds.", "properties": {}}, "caveats": ["The potential feels no long-range field, and it sets where the ions near the interface end up, and so the interface's dipole. Melting eight pairs again in r²SCAN moved their mean barriers by up to 0.7 eV, and the standard errors leave that out.", "A stack has a gap if r²SCAN gives it over 0.3 eV at its one k-point. The others are averaged in, and the mean is unsound if they are the majority.", "By our own rule, a cell is partly crystallised if its cations' strongest Bragg peak is over half a perfect crystal's. Glassy ones have 0.15 to 0.4 of it, and some lie between.", "The hybrid's gaps of these glasses can miss those of real films by about 2 eV either way. Silica's is 9.9 eV against a measured 8.9 (Afanas'ev and Stesmans, 2000)."], "this_stack": {"electron_barrier_ev": 2.559, "hole_barrier_ev": 2.186, "r2scan_gap_at_one_k_point_ev": 1.703}, "mean_of_all_stacks": {"electron_barrier_ev": 2.639, "hole_barrier_ev": 2.106, "percent_with_a_gap": 100.0}, "partly_crystallised": false, "strongest_bragg_peak_of_the_cations": 0.265, "mean_atom_of_the_channel_faces": {"bonds_to_insulator_anions": 2.25, "bonds_to_insulator_cations": 0.125, "bonds_along_the_face": 0.0, "share_with_under_four_bonds": 0.0}, "largest_force_left_ev_angstrom": 0.077, "quench_ps": 14.1, "structure_from_learned_potential": {"lattice_angstrom": [[11.81, 0.0, 0.0], [0.0, 11.81, 0.0], [0.0, 0.0, 31.545]], "sites_fractional": [["In", 0.9967, 0.9856, 0.4615], ["In", 0.2367, 0.2561, 0.4766], ["In", 0.0197, 0.5546, 0.4843], ["In", 0.252, 0.765, 0.4695], ["In", 0.5029, 0.049, 0.4832], ["In", 0.7583, 0.2601, 0.475], ["In", 0.5488, 0.5516, 0.4678], ["In", 0.7714, 0.772, 0.4493], ["P", 0.1212, 0.3936, 0.4307], ["P", 0.3673, 0.1318, 0.4266], ["P", 0.1373, 0.8809, 0.4162], ["P", 0.381, 0.6331, 0.4252], ["P", 0.6326, 0.3852, 0.4223], ["P", 0.8772, 0.133, 0.4249], ["P", 0.6169, 0.9035, 0.4255], ["P", 0.8917, 0.6203, 0.418], ["In", 0.0069, 0.261, 0.378], ["In", 0.2603, 0.0094, 0.3734], ["In", 0.0073, 0.7535, 0.3729], ["In", 0.2536, 0.5013, 0.3779], ["In", 0.501, 0.2555, 0.3776], ["In", 0.7518, 0.0082, 0.3752], ["In", 0.5033, 0.7608, 0.3768], ["In", 0.7552, 0.5029, 0.3734], ["P", 0.125, 0.125, 0.3276], ["P", 0.375, 0.375, 0.3276], ["P", 0.125, 0.625, 0.3276], ["P", 0.375, 0.875, 0.3276], ["P", 0.625, 0.125, 0.3276], ["P", 0.875, 0.375, 0.3276], ["P", 0.625, 0.625, 0.3276], ["P", 0.875, 0.875, 0.3276], ["In", 0.0, 0.0, 0.2808], ["In", 0.25, 0.25, 0.2808], ["In", 0.0, 0.5, 0.2808], ["In", 0.25, 0.75, 0.2808], ["In", 0.5, 0.0, 0.2808], ["In", 0.75, 0.25, 0.2808], ["In", 0.5, 0.5, 0.2808], ["In", 0.75, 0.75, 0.2808], ["P", 0.125, 0.375, 0.234], ["P", 0.375, 0.125, 0.234], ["P", 0.125, 0.875, 0.234], ["P", 0.375, 0.625, 0.234], ["P", 0.625, 0.375, 0.234], ["P", 0.875, 0.125, 0.234], ["P", 0.625, 0.875, 0.234], ["P", 0.875, 0.625, 0.234], ["In", 0.0, 0.25, 0.1872], ["In", 0.25, 0.0, 0.1872], ["In", 0.0, 0.75, 0.1872], ["In", 0.25, 0.5, 0.1872], ["In", 0.5, 0.25, 0.1872], ["In", 0.75, 0.0, 0.1872], ["In", 0.5, 0.75, 0.1872], ["In", 0.75, 0.5, 0.1872], ["P", 0.125, 0.125, 0.1404], ["P", 0.375, 0.375, 0.1404], ["P", 0.125, 0.625, 0.1404], ["P", 0.375, 0.875, 0.1404], ["P", 0.625, 0.125, 0.1404], ["P", 0.875, 0.375, 0.1404], ["P", 0.625, 0.625, 0.1404], ["P", 0.875, 0.875, 0.1404], ["In", 0.0127, 0.9871, 0.0948], ["In", 0.2595, 0.2395, 0.0948], ["In", 0.9994, 0.5027, 0.0936], ["In", 0.2557, 0.7476, 0.0929], ["In", 0.5081, 0.9879, 0.0933], ["In", 0.7493, 0.252, 0.0955], ["In", 0.5065, 0.4981, 0.0925], ["In", 0.7533, 0.745, 0.0904], ["P", 0.1273, 0.3656, 0.0517], ["P", 0.3832, 0.1138, 0.0469], ["P", 0.1365, 0.8722, 0.0442], ["P", 0.3907, 0.63, 0.0464], ["P", 0.6431, 0.3826, 0.044], ["P", 0.8693, 0.108, 0.0556], ["P", 0.6169, 0.8541, 0.0414], ["P", 0.8917, 0.6307, 0.0397], ["In", 0.9924, 0.2348, 0.0148], ["In", 0.2833, 0.972, 0.9959], ["In", 0.0347, 0.7393, 0.9883], ["In", 0.2478, 0.5054, 0.0126], ["In", 0.5316, 0.2283, 0.0086], ["In", 0.7409, 0.9968, 0.0063], ["In", 0.4919, 0.7365, 0.98], ["In", 0.7957, 0.4804, 0.9939], ["Hf", 0.4239, 0.8597, 0.5663], ["Hf", 0.8922, 0.4062, 0.7506], ["Sc", 0.3618, 0.6282, 0.655], ["Hf", 0.174, 0.5588, 0.9158], ["O", 0.3543, 0.8387, 0.8335], ["Sc", 0.0995, 0.5389, 0.6001], ["O", 0.4832, 0.2024, 0.6631], ["Sc", 0.1492, 0.2272, 0.648], ["Hf", 0.0, 0.815, 0.5402], ["Hf", 0.7386, 0.6973, 0.5488], ["Sc", 0.8626, 0.2609, 0.6659], ["O", 0.829, 0.0082, 0.9494], ["O", 0.1386, 0.1936, 0.5292], ["O", 0.1033, 0.7718, 0.8163], ["O", 0.0288, 0.9882, 0.7198], ["O", 0.0314, 0.16, 0.6026], ["O", 0.9008, 0.3059, 0.5175], ["O", 0.441, 0.8301, 0.7491], ["Hf", 0.2027, 0.0325, 0.7141], ["Sc", 0.5549, 0.7679, 0.7951], ["O", 0.6672, 0.6725, 0.4904], ["O", 0.1268, 0.3668, 0.6134], ["O", 0.7576, 0.4778, 0.7803], ["Sc", 0.6167, 0.1075, 0.8215], ["O", 0.2276, 0.904, 0.7589], ["O", 0.8901, 0.383, 0.5996], ["Sc", 0.8216, 0.4432, 0.5449], ["Hf", 0.4239, 0.4195, 0.9188], ["O", 0.2769, 0.1543, 0.6024], ["O", 0.0978, 0.5466, 0.8566], ["Hf", 0.9632, 0.2927, 0.9201], ["Hf", 0.4372, 0.8843, 0.6846], ["Sc", 0.4106, 0.4832, 0.7581], ["O", 0.2537, 0.6124, 0.7934], ["Hf", 0.9175, 0.5415, 0.8847], ["O", 0.3122, 0.0661, 0.841], ["O", 0.0961, 0.7119, 0.4952], ["Sc", 0.9856, 0.9803, 0.6557], ["O", 0.4706, 0.6166, 0.7968], ["Hf", 0.4387, 0.128, 0.6058], ["O", 0.9662, 0.5778, 0.6338], ["O", 0.0377, 0.4446, 0.9246], ["O", 0.105, 0.7017, 0.7369], ["Hf", 0.7982, 0.6645, 0.7951], ["O", 0.0368, 0.2424, 0.703], ["O", 0.7098, 0.7935, 0.83], ["Hf", 0.552, 0.3702, 0.6535], ["Hf", 0.0309, 0.3023, 0.5609], ["O", 0.9324, 0.6574, 0.8374], ["O", 0.08, 0.9653, 0.5204], ["O", 0.8838, 0.3343, 0.9759], ["O", 0.8149, 0.2626, 0.7268], ["O", 0.8699, 0.092, 0.6756], ["O", 0.4929, 0.5028, 0.5293], ["O", 0.4862, 0.3776, 0.7125], ["Hf", 0.3866, 0.9765, 0.7887], ["O", 0.3725, 0.8342, 0.509], ["O", 0.2287, 0.7345, 0.8927], ["O", 0.4902, 0.3868, 0.8053], ["Hf", 0.1354, 0.0897, 0.8329], ["O", 0.3067, 0.3424, 0.7625], ["O", 0.0692, 0.4634, 0.5404], ["O", 0.3564, 0.6011, 0.7161], ["O", 0.5459, 0.9475, 0.81], ["O", 0.6857, 0.3902, 0.5168], ["O", 0.1612, 0.6244, 0.9767], ["Sc", 0.6014, 0.8678, 0.8803], ["Hf", 0.6413, 0.4248, 0.8263], ["O", 0.7108, 0.0014, 0.8674], ["Sc", 0.4134, 0.2201, 0.7217], ["O", 0.5197, 0.7106, 0.8665], ["O", 0.3292, 0.5342, 0.882], ["O", 0.2771, 0.447, 0.9518], ["O", 0.181, 0.2576, 0.8231], ["O", 0.3556, 0.8376, 0.9595], ["Hf", 0.0598, 0.7901, 0.8764], ["O", 0.0066, 0.1513, 0.8732], ["O", 0.1747, 0.1143, 0.7685], ["O", 0.8497, 0.8036, 0.5693], ["O", 0.0077, 0.6667, 0.9189], ["O", 0.4642, 0.968, 0.6301], ["O", 0.578, 0.7585, 0.5662], ["Sc", 0.2749, 0.7317, 0.7443], ["O", 0.4721, 0.9635, 0.8988], ["O", 0.5176, 0.7428, 0.6684], ["O", 0.6292, 0.1098, 0.9761], ["O", 0.1921, 0.6284, 0.6447], ["O", 0.46, 0.2762, 0.9526], ["O", 0.9652, 0.2533, 0.785], ["Hf", 0.8651, 0.2163, 0.8352], ["O", 0.1434, 0.9529, 0.8781], ["O", 0.2876, 0.8176, 0.6771], ["O", 0.7364, 0.57, 0.8521], ["O", 0.6484, 0.5156, 0.6734], ["Hf", 0.9786, 0.6578, 0.69], ["O", 0.7106, 0.5603, 0.5863], ["O", 0.8728, 0.5972, 0.5252], ["O", 0.7175, 0.3346, 0.645], ["O", 0.4604, 0.1482, 0.7839], ["Sc", 0.6518, 0.6687, 0.6944], ["O", 0.4673, 0.0304, 0.5498], ["Sc", 0.6958, 0.1106, 0.9164], ["O", 0.0039, 0.0036, 0.805], ["O", 0.9068, 0.3772, 0.8623], ["O", 0.1496, 0.0357, 0.6532], ["Hf", 0.5277, 0.3259, 0.5299], ["O", 0.9244, 0.8977, 0.8768], ["O", 0.7064, 0.2721, 0.8245], ["Hf", 0.9801, 0.0106, 0.9224], ["Hf", 0.1668, 0.7978, 0.623], ["Hf", 0.3566, 0.664, 0.843], ["Hf", 0.0773, 0.6024, 0.7954], ["O", 0.631, 0.7698, 0.9341], ["Hf", 0.3118, 0.9046, 0.8975], ["Sc", 0.4187, 0.1466, 0.9089], ["O", 0.8814, 0.8167, 0.7767], ["O", 0.573, 0.4519, 0.8852], ["Sc", 0.0441, 0.8681, 0.7676], ["O", 0.5658, 0.1647, 0.8778], ["O", 0.7863, 0.5482, 0.9323], ["Sc", 0.5067, 0.6023, 0.579], ["O", 0.0427, 0.9176, 0.596], ["O", 0.0292, 0.806, 0.6656], ["O", 0.3733, 0.7091, 0.5956], ["O", 0.7954, 0.0861, 0.7966], ["O", 0.0317, 0.1618, 0.9552], ["O", 0.3818, 0.0287, 0.7199], ["Hf", 0.6329, 0.6108, 0.9058], ["O", 0.0664, 0.441, 0.7661], ["O", 0.2506, 0.2075, 0.7011], ["Sc", 0.3575, 0.2629, 0.8197], ["O", 0.8177, 0.2123, 0.9009], ["O", 0.9235, 0.597, 0.7533], ["O", 0.8975, 0.4398, 0.6897], ["O", 0.2901, 0.0491, 0.9362], ["O", 0.0976, 0.7076, 0.5769], ["O", 0.0536, 0.8791, 0.9481], ["O", 0.4567, 0.5012, 0.6275], ["O", 0.3794, 0.2901, 0.5093], ["O", 0.6069, 0.186, 0.5005], ["Sc", 0.8322, 0.9275, 0.8237], ["Hf", 0.802, 0.501, 0.6411], ["Sc", 0.9132, 0.1227, 0.7401], ["O", 0.8121, 0.6692, 0.6762], ["Hf", 0.1444, 0.286, 0.7579], ["O", 0.5197, 0.28, 0.59], ["O", 0.6648, 0.698, 0.7552], ["O", 0.8942, 0.8546, 0.4871], ["Hf", 0.1479, 0.0488, 0.5732], ["O", 0.2613, 0.913, 0.5861], ["O", 0.3658, 0.2923, 0.881], ["O", 0.5114, 0.5693, 0.9497]]}, "structure_after_r2scan": {"lattice_angstrom": [[11.81, 0.0, 0.0], [0.0, 11.81, 0.0], [0.0, 0.0, 31.545]], "sites_fractional": [["In", 0.9899, 0.9833, 0.4596], ["In", 0.2261, 0.2512, 0.4748], ["In", 0.0138, 0.5554, 0.4833], ["In", 0.2462, 0.7679, 0.4691], ["In", 0.49, 0.0393, 0.4833], ["In", 0.7458, 0.2562, 0.4733], ["In", 0.5429, 0.5427, 0.4669], ["In", 0.7628, 0.7672, 0.4477], ["P", 0.1164, 0.3942, 0.4298], ["P", 0.3609, 0.1283, 0.4259], ["P", 0.1322, 0.88, 0.4151], ["P", 0.3763, 0.6322, 0.4257], ["P", 0.6272, 0.3819, 0.4202], ["P", 0.8723, 0.133, 0.4241], ["P", 0.6109, 0.9023, 0.425], ["P", 0.8864, 0.6178, 0.4174], ["In", 0.0051, 0.2598, 0.3781], ["In", 0.2573, 0.0064, 0.3728], ["In", 0.0039, 0.7501, 0.3728], ["In", 0.2519, 0.5, 0.3781], ["In", 0.4958, 0.2505, 0.3775], ["In", 0.7493, 0.0057, 0.3754], ["In", 0.5003, 0.7582, 0.3773], ["In", 0.7522, 0.4999, 0.3728], ["P", 0.125, 0.125, 0.3276], ["P", 0.375, 0.375, 0.3276], ["P", 0.125, 0.625, 0.3276], ["P", 0.375, 0.875, 0.3276], ["P", 0.625, 0.125, 0.3276], ["P", 0.875, 0.375, 0.3276], ["P", 0.625, 0.625, 0.3276], ["P", 0.875, 0.875, 0.3276], ["In", 0.0, 0.0, 0.2808], ["In", 0.25, 0.25, 0.2808], ["In", 0.0, 0.5, 0.2808], ["In", 0.25, 0.75, 0.2808], ["In", 0.5, 0.0, 0.2808], ["In", 0.75, 0.25, 0.2808], ["In", 0.5, 0.5, 0.2808], ["In", 0.75, 0.75, 0.2808], ["P", 0.125, 0.375, 0.234], ["P", 0.375, 0.125, 0.234], ["P", 0.125, 0.875, 0.234], ["P", 0.375, 0.625, 0.234], ["P", 0.625, 0.375, 0.234], ["P", 0.875, 0.125, 0.234], ["P", 0.625, 0.875, 0.234], ["P", 0.875, 0.625, 0.234], ["In", 0.0, 0.25, 0.1872], ["In", 0.25, 0.0, 0.1872], ["In", 0.0, 0.75, 0.1872], ["In", 0.25, 0.5, 0.1872], ["In", 0.5, 0.25, 0.1872], ["In", 0.75, 0.0, 0.1872], ["In", 0.5, 0.75, 0.1872], ["In", 0.75, 0.5, 0.1872], ["P", 0.125, 0.125, 0.1404], ["P", 0.375, 0.375, 0.1404], ["P", 0.125, 0.625, 0.1404], ["P", 0.375, 0.875, 0.1404], ["P", 0.625, 0.125, 0.1404], ["P", 0.875, 0.375, 0.1404], ["P", 0.625, 0.625, 0.1404], ["P", 0.875, 0.875, 0.1404], ["In", 0.0099, 0.9891, 0.0947], ["In", 0.2566, 0.241, 0.0945], ["In", 0.9972, 0.5028, 0.0931], ["In", 0.2527, 0.7495, 0.0925], ["In", 0.5064, 0.9885, 0.0926], ["In", 0.7475, 0.2529, 0.0949], ["In", 0.504, 0.4992, 0.0924], ["In", 0.7498, 0.7467, 0.0901], ["P", 0.1204, 0.3621, 0.0504], ["P", 0.3742, 0.1095, 0.0463], ["P", 0.1265, 0.8682, 0.0433], ["P", 0.3832, 0.6273, 0.0452], ["P", 0.6342, 0.3788, 0.0429], ["P", 0.8634, 0.1056, 0.0545], ["P", 0.6088, 0.8498, 0.0406], ["P", 0.8822, 0.6254, 0.0389], ["In", 0.984, 0.2329, 0.0127], ["In", 0.2706, 0.9681, 0.9953], ["In", 0.0211, 0.7336, 0.988], ["In", 0.2382, 0.5037, 0.0109], ["In", 0.5194, 0.2259, 0.0072], ["In", 0.731, 0.9957, 0.0059], ["In", 0.4748, 0.7286, 0.9783], ["In", 0.7827, 0.476, 0.9927], ["Hf", 0.4097, 0.8562, 0.5664], ["Hf", 0.8679, 0.394, 0.7497], ["Sc", 0.3463, 0.6208, 0.6519], ["Hf", 0.1531, 0.5486, 0.9144], ["O", 0.3298, 0.8311, 0.8321], ["Sc", 0.079, 0.5307, 0.5992], ["O", 0.4659, 0.1924, 0.6621], ["Sc", 0.1255, 0.2205, 0.6464], ["Hf", 0.9819, 0.8109, 0.5382], ["Hf", 0.7225, 0.6982, 0.5474], ["Sc", 0.834, 0.246, 0.6687], ["O", 0.8131, 0.0008, 0.9475], ["O", 0.1247, 0.1895, 0.5267], ["O", 0.0788, 0.7629, 0.8156], ["O", 0.0075, 0.9758, 0.7177], ["O", 0.0129, 0.1558, 0.599], ["O", 0.8875, 0.3067, 0.5139], ["O", 0.418, 0.8207, 0.7471], ["Hf", 0.1797, 0.0251, 0.7123], ["Sc", 0.532, 0.7569, 0.7925], ["O", 0.6581, 0.6677, 0.4884], ["O", 0.1081, 0.3596, 0.6113], ["O", 0.7338, 0.4666, 0.7786], ["Sc", 0.5943, 0.0967, 0.8206], ["O", 0.2054, 0.8959, 0.7572], ["O", 0.8745, 0.3892, 0.5946], ["Sc", 0.8093, 0.4474, 0.5405], ["Hf", 0.4025, 0.412, 0.9174], ["O", 0.2581, 0.1459, 0.6014], ["O", 0.0778, 0.5383, 0.8548], ["Hf", 0.9419, 0.2829, 0.9186], ["Hf", 0.4157, 0.8761, 0.6832], ["Sc", 0.3866, 0.4735, 0.7554], ["O", 0.2295, 0.6058, 0.7915], ["Hf", 0.8963, 0.532, 0.8834], ["O", 0.2875, 0.0603, 0.8368], ["O", 0.0905, 0.712, 0.4941], ["Sc", 0.9628, 0.9698, 0.6542], ["O", 0.4434, 0.6093, 0.7936], ["Hf", 0.42, 0.1213, 0.605], ["O", 0.9531, 0.5631, 0.6388], ["O", 0.0169, 0.4351, 0.9222], ["O", 0.0818, 0.6952, 0.7357], ["Hf", 0.7749, 0.6539, 0.7936], ["O", 0.0121, 0.2338, 0.7011], ["O", 0.6877, 0.7839, 0.8277], ["Hf", 0.5325, 0.3614, 0.651], ["Hf", 0.0154, 0.2975, 0.5578], ["O", 0.9096, 0.6433, 0.835], ["O", 0.068, 0.9598, 0.5187], ["O", 0.868, 0.3275, 0.9747], ["O", 0.7893, 0.2462, 0.7286], ["O", 0.845, 0.0767, 0.6762], ["O", 0.4804, 0.4957, 0.5273], ["O", 0.4619, 0.3702, 0.7096], ["Hf", 0.3641, 0.9668, 0.7875], ["O", 0.3673, 0.8482, 0.5062], ["O", 0.2086, 0.7261, 0.8914], ["O", 0.468, 0.3778, 0.8025], ["Hf", 0.1115, 0.082, 0.8305], ["O", 0.2837, 0.3327, 0.7607], ["O", 0.0572, 0.4591, 0.538], ["O", 0.3327, 0.5916, 0.7132], ["O", 0.5232, 0.9359, 0.8086], ["O", 0.6716, 0.388, 0.5145], ["O", 0.1462, 0.6185, 0.9749], ["Sc", 0.5775, 0.8579, 0.8777], ["Hf", 0.6181, 0.4138, 0.8243], ["O", 0.689, 0.9902, 0.8663], ["Sc", 0.3927, 0.2115, 0.72], ["O", 0.4969, 0.7001, 0.8637], ["O", 0.3067, 0.5248, 0.8799], ["O", 0.2562, 0.4376, 0.9505], ["O", 0.1578, 0.2489, 0.8211], ["O", 0.338, 0.8312, 0.9582], ["Hf", 0.0399, 0.7812, 0.8759], ["O", 0.9829, 0.141, 0.8713], ["O", 0.1429, 0.1065, 0.7658], ["O", 0.8287, 0.8105, 0.5658], ["O", 0.9878, 0.6564, 0.9174], ["O", 0.4419, 0.9577, 0.628], ["O", 0.5622, 0.7565, 0.5637], ["Sc", 0.2535, 0.7217, 0.7421], ["O", 0.4487, 0.9546, 0.896], ["O", 0.4965, 0.7348, 0.6662], ["O", 0.614, 0.1038, 0.9754], ["O", 0.1801, 0.6212, 0.6393], ["O", 0.4427, 0.27, 0.9514], ["O", 0.9427, 0.243, 0.784], ["Hf", 0.8416, 0.2086, 0.8341], ["O", 0.1222, 0.9464, 0.8763], ["O", 0.2676, 0.8088, 0.6746], ["O", 0.7116, 0.5612, 0.8499], ["O", 0.6288, 0.5049, 0.6702], ["Hf", 0.9509, 0.6559, 0.6903], ["O", 0.6962, 0.559, 0.5839], ["O", 0.8653, 0.6049, 0.5241], ["O", 0.6985, 0.3239, 0.641], ["O", 0.4398, 0.1385, 0.7823], ["Sc", 0.6294, 0.6571, 0.6921], ["O", 0.4548, 0.0288, 0.5498], ["Sc", 0.677, 0.1001, 0.9157], ["O", 0.9789, 0.9961, 0.8021], ["O", 0.8852, 0.3689, 0.8601], ["O", 0.1259, 0.0286, 0.6513], ["Hf", 0.5159, 0.318, 0.5288], ["O", 0.9055, 0.8892, 0.8753], ["O", 0.6822, 0.2611, 0.823], ["Hf", 0.9642, 0.0022, 0.9209], ["Hf", 0.1456, 0.7895, 0.6209], ["Hf", 0.3326, 0.6564, 0.8414], ["Hf", 0.0541, 0.5924, 0.7941], ["O", 0.6077, 0.7596, 0.9316], ["Hf", 0.2897, 0.8958, 0.8971], ["Sc", 0.3994, 0.1404, 0.9089], ["O", 0.8599, 0.8059, 0.7746], ["O", 0.5501, 0.4424, 0.8829], ["Sc", 0.0235, 0.8581, 0.7665], ["O", 0.5458, 0.1533, 0.8773], ["O", 0.7649, 0.539, 0.9305], ["Sc", 0.4939, 0.5963, 0.5767], ["O", 0.0234, 0.9126, 0.5938], ["O", 0.0075, 0.798, 0.663], ["O", 0.3608, 0.7017, 0.5916], ["O", 0.7726, 0.0752, 0.7957], ["O", 0.0155, 0.1547, 0.953], ["O", 0.359, 0.0202, 0.718], ["Hf", 0.6106, 0.6001, 0.9035], ["O", 0.0423, 0.4318, 0.7641], ["O", 0.2283, 0.1989, 0.6992], ["Sc", 0.3347, 0.2531, 0.8181], ["O", 0.7945, 0.2063, 0.8994], ["O", 0.8989, 0.5862, 0.7514], ["O", 0.8654, 0.4208, 0.6889], ["O", 0.2695, 0.0417, 0.9349], ["O", 0.0689, 0.6994, 0.5764], ["O", 0.0372, 0.8691, 0.9459], ["O", 0.4403, 0.4938, 0.6244], ["O", 0.3706, 0.2837, 0.5066], ["O", 0.5958, 0.18, 0.4984], ["Sc", 0.8103, 0.9167, 0.8228], ["Hf", 0.7847, 0.4901, 0.6387], ["Sc", 0.8924, 0.1057, 0.7414], ["O", 0.7878, 0.6633, 0.6731], ["Hf", 0.1209, 0.2781, 0.7562], ["O", 0.5003, 0.2731, 0.5888], ["O", 0.6423, 0.6856, 0.7531], ["O", 0.8852, 0.8534, 0.4835], ["Hf", 0.1301, 0.0424, 0.572], ["O", 0.2415, 0.9025, 0.5839], ["O", 0.3459, 0.2825, 0.8795], ["O", 0.4886, 0.559, 0.9475]]}, "definitions": "The barrier for holes is the channel's valence edge less the insulator's, and that for electrons is the insulator's conduction edge less the channel's. By our own rule, the glass's valence edge passes over one filled level for every 20 anions, which in oxides usually puts it 0.2 to 0.7 eV under the highest, and with nitrogen can put it further. Its conduction edge passes over up to as many empty levels that are spread over fewer than ten atoms.", "run_times": ["r²SCAN and HSE06 on the channel's crystal in our DFT code (8 atoms): 28 s on 16 vCPUs (AMD EPYC).", "melt, quench and vibrations of the glass with PET-MAD, 6 runs (98 atoms): 1,134 to 1,281 s each on 4 vCPUs (Intel Xeon).", "r²SCAN relaxation of the glass in our DFT code, 6 runs (98 atoms): 154 to 332 s each on 16 vCPUs (AMD EPYC, Intel Xeon).", "levels of the glass in our DFT code, once with HSE06 and twice with dielectric-dependent PBE0, 6 runs (98 atoms): 350 to 711 s each on 16 vCPUs (AMD EPYC, Intel Xeon).", "melt and quench of the insulator on the channel with PET-MAD, 10 runs (240 atoms): 952 to 1,344 s each on 16 vCPUs (AMD EPYC, Intel Xeon).", "r²SCAN relaxation of the stack in our DFT code, 10 runs (240 atoms): 275 to 508 s each on 16 vCPUs (AMD EPYC, Intel Xeon)."]}